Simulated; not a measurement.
{"formula": "BaH2Te2O8", "space_group": "P2_1/c", "property": "Bader charges", "method": {"name": "r²SCAN, with Bader's analysis of the density", "program": "our DFT code", "known_error": "In our tests on over 100 crystals, our DFT code's and VASP's mean charges of an element differed by 0.01 e in the median, and by about 0.3 e at most, in perchlorates, where our DFT code's match a calculation with all the electrons."}, "notes": ["A Bader charge is not an oxidation state: in a salt it's usually smaller, and in an alloy it also counts how the atoms share the space.", "Our own script averages the atoms' charges, and gives any maximum of the density on a bond between two like atoms of a non-metal or metalloid to those atoms.", "The values leave out spin–orbit coupling.", "The remaining notes are on the crystal's structure and ground state.", "The gap in r²SCAN is typically 20 to 30% too narrow, by our tests."], "structure": {"cell": {"a": 5.064, "b": 15.349, "c": 8.753, "beta": 90.34}, "sites": [["Ba", "4e", 0.2393, 0.1269, 0.3039], ["H", "4e", 0.0994, 0.7097, 0.4755], ["H", "4e", 0.2923, 0.5544, 0.4219], ["Te", "4e", 0.2098, 0.6529, 0.8471], ["Te", "4e", 0.2972, 0.0913, 0.8207], ["O", "4e", 0.0283, 0.6576, 0.6441], ["O", "4e", 0.0699, 0.7311, 0.3705], ["O", "4e", 0.1167, 0.0865, 0.6184], ["O", "4e", 0.1676, 0.5257, 0.349], ["O", "4e", 0.296, 0.644, 0.0488], ["O", "4e", 0.3858, 0.5446, 0.7785], ["O", "4e", 0.4199, 0.1039, 0.0159], ["O", "4e", 0.4715, 0.1999, 0.7457]], "relaxed_in": "r²SCAN", "starting_structure": "a measured one from the Crystallography Open Database"}, "values": {"mean_charges_e": {"Ba": 1.73, "H": 0.64, "Te": 3.4, "O": -1.23}, "mean_basin_volumes_Å3": {"Ba": 25.2, "H": 1.6, "Te": 8.9, "O": 15.5}}, "ground_state": {"method": "r²SCAN", "program": "our DFT code", "energy_above_hull_meV_per_atom": 0, "magnetic_order": "none"}, "run_times": {"this_property": ["Our DFT code, r²SCAN single point with Bader charges (52 atoms, 60 k-points): 41 s on 16 vCPUs (AMD EPYC)."]}}